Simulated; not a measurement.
{"formula": "Fe7C3", "space_group": "Pnma", "property": "the elastic constants, and the bulk, shear and Young's moduli", "method": {"name": "small strains, starting from the crystal as relaxed in PBE", "program": "our DFT code", "run_in": "PBE", "as_run": ["Our DFT code strained the relaxed crystal, in PBE."], "in_general": "The cell is strained slightly along each independent direction, its atoms are relaxed, and the elastic constants are read from the stresses, in the ground state's own method and magnetic order. The moduli are Hill's means for a dense polycrystal at 0 K. They say how a perfect crystal gives at first, and nothing of when it yields or breaks. Our DFT code, VASP or ABINIT gives the forces and stresses, and our own scripts fit the constants to them. Outside our DFT code they also relax the atoms, and they correct VASP's stress for its cutoff."}, "notes": ["Our DFT code strained the relaxed crystal, in PBE."], "caution": "Some of these results are doubtful; see the notes after them.", "structure": {"cell": {"a": 4.514, "b": 6.849, "c": 11.719}, "sites": [["Fe", "4c", 0.0823, 0.25, 0.1275], ["Fe", "4c", 0.2724, 0.25, 0.9124], ["Fe", "4c", 0.2944, 0.25, 0.6985], ["Fe", "8d", 0.0638, 0.0636, 0.3083], ["Fe", "8d", 0.2484, 0.5668, 0.0152], ["C", "4c", 0.4703, 0.25, 0.0621], ["C", "8d", 0.0397, 0.0259, 0.853]], "relaxed_in": "PBE", "starting_structure": "a calculated one from the Materials Project"}, "values": {"bulk_modulus_in_GPa": 244, "shear_modulus_in_GPa": 97, "Young's_modulus_in_GPa": 256}, "notes_on_the_results": {"notes": ["Elastic constants in GPa (atoms relaxed under strains of about 2%, x along a and y in the plane of a and b): C₁₁ = 363, C₁₂ = 170, C₁₃ = 172, C₂₂ = 405, C₂₃ = 163, C₃₃ = 418, C₄₄ = 113, C₅₅ = 101, C₆₆ = 58.8.", "A polycrystal, by Hill's mean: bulk modulus 244 GPa, shear modulus 96.6 GPa, Young's modulus 256 GPa, Poisson's ratio 0.33.", "A strain moves atoms by up to 0.07 Å, so a constant may depend on the strain's size."]}, "run_times": {"this_calculation": ["Our DFT code, PBE relaxation in a fixed cell for the elastic constants, 7 runs (40 atoms, 308 k-points, spin-polarised): from 9.8 min (5 steps) to 58 min (6 steps) on 16 vCPUs, summing to 2.8 h.", "Our DFT code, PBE single point for the elastic constants (40 atoms, 308 k-points, spin-polarised): 4.1 min on 16 vCPUs (Intel Xeon).", "Together these used 46 vCPU-hours."]}}